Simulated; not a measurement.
{"formula": "V4NiRh4", "space_group": "I4/mmm", "property": "magnetic moments under pressure", "method": {"name": "r²SCAN, from cells of slightly less and more volume with the shape and atoms relaxed, at 0 K", "program": "dft", "known_error": "In our tests of r²SCAN on three strongly magnetic metals, the net moment's fall with pressure was within 12% of the measured one in two of them, but three times too small in YFe₂, and in 29 crystals whose d ln m/d ln V was 1 or more, another meta-GGA found no magnetic order in half, and typically differed by a factor of two in the rest."}, "notes": ["The remaining notes are on the crystal's structure and ground state.", "r²SCAN can give a metal moments that are too large, or that the real one lacks, and can choose the wrong order."], "caution": "The crystal's structure or ground state is in some doubt; see the notes after the results.", "values": {"log_moment_slope_with_log_volume": 12.6, "hydrostatic_bulk_modulus_GPa": 215}, "structure": {"cell": {"a": 8.128, "c": 3.588}, "sites": [["V", "8i", 0.3227, 0, 0], ["Ni", "2a", 0, 0, 0], ["Rh", "8h", 0.3362, 0.3362, 0]], "relaxed_in": "r²SCAN", "starting_structure": "a calculated one from the Alexandria database"}, "ground_state": {"method": "r²SCAN", "program": "dft", "energy_above_hull_meV_per_atom": 84, "magnetic_order": "antiferromagnetic"}, "notes_on_the_results": {"notes": ["With 2% less and more volume (steps of 0.02 in ln V), and the shape and atoms relaxed, in the same magnetic order, the pressure changes by +4.53 and −4.06 GPa, which is a bulk modulus of 215 GPa. Each 1% of volume changes a by 0.24% and c by 0.52%.", "The integral of the spin density's size, which is 0.34 μB per atom, changes by −26.89% when squeezed and by +23.63% when stretched, so d ln m/d ln V is 12.63.", "The remaining notes are on the crystal's structure and ground state.", "In its magnetic order, a distortion strains the crystal by up to 0.3% and shifts atoms by up to 0.01 Å, which is averaged out in the structure that is given."]}, "run_times": {"this_property": ["r²SCAN relaxation in a fixed cell, 11 runs (18 atoms, 384 k-points, spin-polarised): from 41 s (2 steps) to 3.5 min (4 steps) on 16 vCPUs, summing to 22 min."]}}